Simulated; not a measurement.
{"formula": "CuAg14Au", "space_group": "Amm2", "property": "Bader charges", "method": {"name": "r²SCAN, with Bader's analysis of the density", "program": "our DFT code", "known_error": "In our tests on over 100 crystals, our DFT code's and VASP's mean charges of an element differed by 0.01 e in the median, and by about 0.3 e at most, in perchlorates, where our DFT code's match a calculation with all the electrons."}, "notes": ["A Bader charge is not an oxidation state: in a salt it's usually smaller, and in an alloy it also counts how the atoms share the space.", "Our own script averages the atoms' charges, and gives any maximum of the density on a bond between two like atoms of a non-metal or metalloid to those atoms.", "Electrons between the atoms, as in an electride, count as an atom's unless the density has a maximum there.", "The values leave out spin–orbit coupling."], "structure": {"cell": {"a": 9.454, "b": 5.749, "c": 9.991}, "sites": [["Cu", "2a", 0, 0, 0], ["Ag", "2b", 0.5, 0, 0.168], ["Ag", "2b", 0.5, 0, 0.6686], ["Ag", "4c", 0.2468, 0, 0.8362], ["Ag", "4c", 0.2516, 0, 0.3344], ["Ag", "4d", 0, 0.2496, 0.2516], ["Ag", "4e", 0.5, 0.2492, 0.9192], ["Ag", "8f", 0.2454, 0.2471, 0.0839], ["Au", "2a", 0, 0, 0.5002]], "relaxed_in": "r²SCAN", "starting_structure": "a calculated one from the Alexandria database"}, "values": {"mean_charges_e": {"Cu": 0.17, "Ag": 0.02, "Au": -0.4}, "mean_basin_volumes_Å3": {"Cu": 13.6, "Ag": 17.0, "Au": 19.9}}, "ground_state": {"method": "r²SCAN", "program": "our DFT code", "energy_above_hull_meV_per_atom": 28, "magnetic_order": "none"}, "run_times": {"this_property": ["Our DFT code, r²SCAN single point with Bader charges (16 atoms, 864 k-points): 2.3 min on 16 vCPUs (Intel Xeon)."]}}